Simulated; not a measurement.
{"formula": "GaAl3N4", "space_group": "Pmn2_1", "property": "Pockels effect", "method": {"name": "r²SCAN perturbation theory for χ⁽²⁾, the Raman tensors, the Born charges and the vibrations at Γ, in a clamped cell at 0 K and at low optical frequency", "program": "The DFT code for χ⁽²⁾, the Raman tensors and the refractive indices for the vibrations, the Born charges and the clamped permittivity for the crystal's structure, with our own scripts for combining those by Veithen, Gonze and Ghosez's formula", "known_error": "In our tests on ten bulk crystals with gaps over 1.5 eV in r²SCAN, a main entry was typically 16% from the measured one and 0.6 to 1.3 times it, but three or four times off against films of AlN and GaN, and other entries were rougher."}, "notes": ["r is in Voigt's notation, with x, y and z along a, b and c. Symmetry gives the entries that aren't listed, and all change sign in the inverted crystal.", "Each largest value is over all polarisations of the light and directions of the field. The field's sense, which isn't given, is the one that makes r positive, and its parts' signs follow that.", "A field E changes the refractive index n by −n³rE/2.", "The remaining notes are on the crystal's structure and ground state.", "The gap in r²SCAN is typically 20 to 30% too narrow, by our tests."], "structure": {"cell": {"a": 6.248, "b": 5.41, "c": 5.039}, "sites": [["Ga", "2a", 0, 0.1661, 0], ["Al", "2a", 0, 0.8314, 0.4996], ["Al", "4b", 0.2499, 0.3339, 0.4995], ["N", "2a", 0, 0.1651, 0.3899], ["N", "2a", 0, 0.8248, 0.876], ["N", "4b", 0.2444, 0.6631, 0.3758]], "relaxed_in": "r²SCAN", "starting_structure": "a calculated one from the Alexandria database"}, "values": {"largest_r_pm_per_V": 1.68, "largest_n3r_pm_per_V": 16.6, "largest_n3r_over_the_permittivity_along_the_field_pm_per_V": 1.77, "of_the_largest_r": {"light_polarised": "along c", "field": "along c", "electrons_part_pm_per_V": 0.3, "ions_part_pm_per_V": 1.38, "clamped_permittivity_along_the_field": 9.39, "vibrations_that_give_most": [{"frequency_cm-1": 600, "part_pm_per_V": 1.24, "kinetic_energy": "72% on N and 27% on Al"}]}, "r_pm_per_V": {"r33": 1.68, "r13": -0.59, "r23": -0.59, "r42": -0.35, "r51": -0.34}, "electrons_parts_pm_per_V": {"r33": 0.3, "r13": 0.12, "r23": 0.12, "r42": 0.11, "r51": 0.12}, "ions_parts_pm_per_V": {"r33": 1.38, "r13": -0.71, "r23": -0.7, "r42": -0.46, "r51": -0.46}, "refractive_indices_for_light_polarised": {"along a": 2.11, "along b": 2.107, "along c": 2.148}}, "ground_state": {"method": "r²SCAN", "program": "dft", "energy_above_hull_meV_per_atom": 2, "magnetic_order": "none"}, "notes_on_the_results": {"notes": ["The electrons' response keeps r²SCAN's own gap, which is about 4.2 eV on its k-mesh, though a mesh can miss the band edges. The cell is clamped, as above its acoustic resonances, so the part that a piezoelectric strain adds is left out.", "The product n³r is largest for about the same light and field as r.", "The ratio of n³r to the clamped permittivity along the field is largest for about the same light and field as r.", "The structure was relaxed with older ones. The vibrations and the Born charges have the older ones too."]}, "run_times": {"this_property": ["r²SCAN DFPT Γ-point phonons, permittivity and Born charges with their ground state (16 atoms, 54 k-points, further k-points of its own for the field's response): 25 s on 16 vCPUs (AMD EPYC).", "r²SCAN DFPT Raman tensors and χ⁽²⁾ with their ground state (16 atoms, 3×3×3 k-mesh, further k-points of its own for the field's response): 81 s on 16 vCPUs (Intel Xeon).", "Together these used 28 vCPU-minutes."]}}